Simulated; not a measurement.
{"material": "TiOs on ZnO(0001)", "family": "contacts to zinc oxide and gallium oxide", "design": {"semiconductor": "ZnO", "face": "(0001)", "contact": "TiOs"}, "name": "TiOs on ZnO(0001)", "semiconductor": "ZnO", "semiconductor_face": "(0001)", "contact": "TiOs", "contact_structure": "relaxed from COD 1537945", "contact_space_group": "Pm-3m", "spin": "none, so any magnetic order is left out", "terminating_element": null, "segregated_element": null, "method": "Periodic cells of alternating semiconductor and contact, each with two interfaces and its own orientation of the contact, which takes the strain. The learned potential PET-MAD chose each cell's endings and arrangement. Our DFT code then relaxed all but the semiconductor's middle in r²SCAN (PAW, 480 eV). A barrier joins r²SCAN's Fermi level to the bulk's HSE06 band edges through the electrostatic potential in that middle, with spin–orbit coupling in the valence edge. It is the named face's, and the interface energy is the mean of that face's and the opposite one's. The interface energy is against the bulk semiconductor and the strained contact, whose strain energy is the learned potential's, at the chemical potentials given, which are in the middle of any range that is left free, and against the pure element for any added atoms. That with no reservoir has each cell at the potentials that favour it least, of those that the two crystals allow. A relaxation has settled once its forces are under 0.12 eV/Å and the next step promises under 0.03 eV, or once they are under 0.35 eV/Å and two steps have gained under 0.03 eV.", "check_against_measurements": {"summary": "This method failed its comparison with measurements on such contacts. Against published electron barriers of 28 contacts on ZnO and β-Ga₂O₃, it was 0.57 eV off (root mean square), and 0.28 eV too low on average. The difference between two contacts was 0.75 eV off, which is worse than the 0.25 eV of predicting none, as it makes barriers vary with the metal far more than measured ones do. Compounds and interface energies are unchecked. That comparison came before the search was made to favour stoichiometric faces, and a rerun of most of its cases was still worse than predicting none. The calculated gaps of ZnO and β-Ga₂O₃ are only 2.50 and 4.19 eV, against a measured 3.35 (as quoted in Allen's thesis, University of Canterbury, 2008) and 4.88 (as quoted by Mock et al., Physical Review B 96, 245205, 2017), so hole barriers are probably too low. So these values are this method's, and aren't known to be a real contact's.", "properties": {}}, "notes": ["on this polar face the barrier is rough, as the potential's slope in the semiconductor's middle is followed in a straight line to the face", "every interface is clean and at 0 K; the search lets the outer 3 to 4 Å of each crystal mix, which for a reactive metal can take up most or all of the contact, as that may be only 11 Å thick", "the search is short and can miss the lowest arrangement, and the barriers have no image lowering or band bending", "the k-mesh is shifted to leave out the zone's centre, so states at a band's very edge aren't sampled; a negative barrier means that the Fermi level lies in the band, and its size is rough", "VASP supplied the band edges' small steps from the k-mesh to the true extrema, and the spin–orbit shift", "in choosing the cells, any more or less O than a stoichiometric face has was priced at whichever end of the semiconductor's range of chemical potentials favours it least", "the search could add or remove outer atoms, so the element that meets the contact needn't be the one that usually ends this face"], "caution": "Some of these results are doubtful; see the notes after them.", "electron_barrier_eV": -0.68, "hole_barrier_eV": 3.18, "hse06_band_gap_eV": 2.5, "interface_energy_J_per_m2": -0.42, "interface_energy_with_no_reservoir_J_per_m2": 1.74, "values_are": "means over the cells", "cells_without_a_result": 0, "barrier_standard_error_eV": 0.27, "barrier_standard_error_is": "from the 0.27 eV by which such a contact's cells usually scatter", "chemical_potentials_against_the_elements_eV": {"Zn": -1.64, "O": -1.64, "Ti": -0.81, "Os": -0.81}, "cells": [{"contact_face": "(111)", "contact_strains_percent": [-1.7, -1.7], "area_angstrom2": 63.6, "formula": "O69Os26Ti33Zn62", "electron_barrier_eV": -0.68, "hole_barrier_eV": 3.18, "interface_energy_J_per_m2": -0.42, "rough_electron_barrier_at_the_opposite_face_eV": 0.08, "k_mesh": [4, 4, 1], "largest_force_eV_per_angstrom": 0.044, "relaxation_settled": true, "thickest_mixed_layer_angstrom": 2.2, "contact_atoms": 59, "contact_atoms_over_3.6_angstrom_from_the_semiconductors": 32, "structure_from_the_learned_potential": {"lattice_angstrom": [[-1.619, 8.415, 0.0], [-6.478, -5.61, 0.0], [3.496, 3.142, 38.42]], "species": ["Os", "Os", "Os", "Os", "Ti", "Ti", "Ti", "Ti", "Os", "Os", "Os", "Os", "Ti", "Ti", "Ti", "Ti", "O", "O", "Zn", "Zn", "O", "Zn", "O", "Ti", "O", "O", "Zn", "Zn", "Zn", "O", "O", "O", "O", "O", "O", "O", "Zn", "Zn", "Zn", "Zn", "Zn", "Zn", "Zn", "O", "O", "O", "O", "O", "O", "O", "Zn", "Zn", "Zn", "Zn", "Zn", "Zn", "Zn", "O", "O", "O", "O", "O", "O", "O", "Zn", "Zn", "Zn", "Zn", "Zn", "Zn", "Zn", "O", "O", "O", "O", "O", "O", "O", "Zn", "Zn", "Zn", "Zn", "Zn", "Zn", "Zn", "O", "O", "O", "O", "O", "O", "O", "Zn", "Zn", "Zn", "Zn", "Zn", "Zn", "Zn", "O", "O", "O", "O", "O", "O", "O", "Zn", "Zn", "Zn", "Zn", "Zn", "Zn", "Zn", "Zn", "Zn", "Zn", "O", "O", "O", "O", "Zn", "Zn", "Zn", "O", "O", "Zn", "O", "O", "O", "Zn", "O", "Zn", "Zn", "O", "Zn", "Zn", "O", "Zn", "Zn", "O", "O", "O", "O", "Ti", "O", "Ti", "O", "O", "O", "Ti", "Ti", "O", "Os", "Os", "Ti", "Ti", "Ti", "Ti", "Os", "Os", "Os", "Os", "Ti", "Ti", "Ti", "Ti", "Os", "Os", "Os", "Os", "Ti", "Ti", "Ti", "Ti", "Os", "Os", "Os", "Os", "Ti", "Ti", "Ti", "Ti", "Os", "Os", "Os", "Os", "Ti", "Ti", "Ti", "Ti"], "cartesian_positions_angstrom": [[-5.884, 2.365, -14.978], [-2.575, 5.175, -14.975], [-1.782, 0.992, -14.936], [-5.05, -1.822, -14.86], [-1.76, 7.535, -14.13], [-5.079, 4.749, -14.027], [-4.263, 0.464, -13.879], [-0.973, 3.342, -13.849], [-3.594, 2.853, -13.399], [-2.457, -1.451, -13.272], [-6.693, 0.076, -12.968], [-5.815, -4.162, -13.001], [-1.964, 1.132, -12.224], [-5.714, 2.457, -12.204], [-2.745, 5.056, -12.175], [-4.863, -1.795, -12.022], [-2.073, 3.117, -12.046], [-3.526, -0.187, -12.043], [-1.732, 7.554, -11.656], [-6.369, -3.936, -10.396], [-3.208, 5.374, -10.387], [-7.172, -0.694, -10.294], [-5.09, 2.623, -10.373], [-2.328, -1.164, -10.227], [-4.036, -2.032, -10.329], [-1.994, 0.839, -10.304], [-5.011, 4.544, -10.016], [-3.487, 1.859, -9.786], [-6.907, 1.915, -9.704], [-1.749, -1.024, -8.373], [-6.422, -3.77, -8.409], [-1.428, 4.658, -8.396], [-4.87, 4.62, -8.078], [-3.244, 1.933, -7.914], [-4.865, -0.861, -8.017], [-6.562, 1.888, -7.871], [-3.126, 5.476, -7.667], [-4.855, -2.728, -7.582], [-1.499, 2.836, -7.595], [-0.17, 0.066, -7.522], [-3.283, -0.01, -7.42], [-6.449, -0.035, -7.389], [-4.916, 2.83, -7.321], [-4.864, -2.812, -5.58], [-6.502, 0.006, -5.449], [-3.208, -0.01, -5.485], [-4.86, 2.81, -5.402], [-0.063, 0.022, -5.584], [-1.584, 2.816, -5.621], [-3.21, 5.592, -5.671], [-6.468, -3.725, -4.896], [-1.644, 4.655, -4.891], [-4.86, -0.949, -4.898], [-6.53, 1.891, -4.89], [-1.615, -0.994, -4.892], [-3.192, 1.877, -4.898], [-4.848, 4.721, -4.909], [-6.478, -3.74, -2.929], [-1.619, 4.675, -2.929], [-4.858, -0.935, -2.929], [-6.478, 1.87, -2.929], [-1.619, -0.935, -2.929], [-3.239, 1.87, -2.929], [-4.858, 4.675, -2.929], [-4.858, -2.805, -2.296], [-6.478, 0.0, -2.296], [-3.239, 0.0, -2.296], [-4.858, 2.805, -2.296], [0.0, 0.0, -2.296], [-1.619, 2.805, -2.296], [-3.239, 5.61, -2.296], [-4.858, -2.805, -0.316], [-6.478, 0.0, -0.316], [-3.239, 0.0, -0.316], [-4.858, 2.805, -0.316], [0.0, 0.0, -0.316], [-1.619, 2.805, -0.316], [-3.239, 5.61, -0.316], [-6.478, -3.74, 0.316], [-1.619, 4.675, 0.316], [-4.858, -0.935, 0.316], [-6.478, 1.87, 0.316], [-1.619, -0.935, 0.316], [-3.239, 1.87, 0.316], [-4.858, 4.675, 0.316], [-6.478, -3.74, 2.296], [-1.619, 4.675, 2.296], [-4.858, -0.935, 2.296], [-6.478, 1.87, 2.296], [-1.619, -0.935, 2.296], [-3.239, 1.87, 2.296], [-4.858, 4.675, 2.296], [-4.858, -2.805, 2.929], [-6.478, 0.0, 2.929], [-3.239, 0.0, 2.929], [-4.858, 2.805, 2.929], [0.0, 0.0, 2.929], [-1.619, 2.805, 2.929], [-3.239, 5.61, 2.929], [-4.844, -2.814, 4.936], [-6.476, -0.01, 4.929], [-3.25, -0.002, 4.902], [-4.862, 2.825, 4.951], [-0.011, -0.003, 4.901], [-1.624, 2.818, 4.936], [-3.245, 5.6, 4.909], [-6.477, -3.737, 5.488], [-1.623, 4.689, 5.536], [-4.863, -0.948, 5.524], [-6.486, 1.863, 5.487], [-1.63, -0.943, 5.643], [-3.242, 1.867, 5.498], [-4.852, 4.69, 5.576], [-3.001, -0.16, 7.693], [-0.24, -0.1, 7.711], [-3.218, 5.95, 7.769], [-6.552, 1.896, 7.509], [-6.481, -3.763, 7.507], [-4.808, 4.729, 7.669], [-1.657, 4.733, 7.572], [-4.897, 2.774, 8.045], [-4.908, -2.797, 8.168], [-1.631, 2.815, 8.046], [-3.258, 1.803, 7.541], [-4.818, -0.93, 7.554], [-6.449, 0.027, 8.144], [-1.594, -0.782, 8.987], [-6.502, -0.027, 10.116], [-4.858, 2.699, 10.1], [-4.84, 4.606, 10.383], [-4.888, -2.881, 10.213], [-3.233, 1.706, 10.458], [-1.596, 4.538, 10.693], [-1.633, 2.625, 10.035], [-5.102, -1.086, 11.087], [-1.636, -1.015, 10.881], [-3.26, 5.448, 10.908], [-6.278, 1.699, 11.004], [-6.517, -3.698, 11.011], [-3.363, -0.028, 11.258], [-7.929, 2.757, 11.451], [-5.415, 0.898, 12.686], [-6.796, -1.947, 12.124], [-3.707, 0.379, 13.268], [-5.816, 3.651, 13.414], [-1.484, 8.135, 13.402], [-3.954, -1.574, 13.393], [-2.589, 2.016, 13.353], [-2.854, 4.795, 13.567], [-1.457, 3.454, 13.546], [-4.725, 5.162, 13.694], [-1.668, -0.291, 13.593], [-6.398, 0.569, 14.499], [-5.698, -3.847, 14.672], [-4.775, -1.455, 15.217], [-1.677, 1.1, 15.146], [-5.531, 2.717, 15.238], [-2.347, 5.574, 15.294], [-0.758, 3.674, 16.139], [-4.8, 5.087, 16.256], [-3.974, 0.792, 16.232], [-1.505, 7.846, 16.312], [-6.383, 0.38, 17.139], [-3.149, 3.159, 17.032], [-5.626, -3.834, 17.137], [-2.352, -1.037, 17.108], [-5.563, 2.72, 18.038], [-2.347, 5.507, 18.039], [-4.796, -1.502, 18.04], [-1.551, 1.313, 18.013], [-0.746, 3.644, 18.916], [-3.961, 0.849, 18.932], [-1.543, 7.856, 18.952], [-4.778, 5.043, 18.947], [-6.4, 0.373, 19.858], [-3.151, 3.177, 19.835], [-5.599, -3.832, 19.857], [-2.35, -1.024, 19.836], [-1.554, 1.321, 20.761], [-4.783, -1.485, 20.754], [-2.358, 5.508, 20.764], [-5.574, 2.71, 20.765], [-0.738, 3.638, 21.684], [-3.953, 0.844, 21.684], [-1.556, 7.864, 21.668], [-4.779, 5.056, 21.635], [-2.363, -0.987, 22.592], [-5.598, -3.821, 22.548], [-3.146, 3.156, 22.626], [-6.4, 0.372, 22.546]]}, "structure_relaxed_in_r2scan": {"lattice_angstrom": [[-1.619, 8.415, 0.0], [-6.478, -5.61, 0.0], [3.463, 3.076, 38.275]], "species": ["Os", "Os", "Os", "Os", "Ti", "Ti", "Ti", "Ti", "Os", "Os", "Os", "Os", "Ti", "Ti", "Ti", "Ti", "O", "O", "Zn", "Zn", "O", "Zn", "O", "Ti", "O", "O", "Zn", "Zn", "Zn", "O", "O", "O", "O", "O", "O", "O", "Zn", "Zn", "Zn", "Zn", "Zn", "Zn", "Zn", "O", "O", "O", "O", "O", "O", "O", "Zn", "Zn", "Zn", "Zn", "Zn", "Zn", "Zn", "O", "O", "O", "O", "O", "O", "O", "Zn", "Zn", "Zn", "Zn", "Zn", "Zn", "Zn", "O", "O", "O", "O", "O", "O", "O", "Zn", "Zn", "Zn", "Zn", "Zn", "Zn", "Zn", "O", "O", "O", "O", "O", "O", "O", "Zn", "Zn", "Zn", "Zn", "Zn", "Zn", "Zn", "O", "O", "O", "O", "O", "O", "O", "Zn", "Zn", "Zn", "Zn", "Zn", "Zn", "Zn", "Zn", "Zn", "Zn", "O", "O", "O", "O", "Zn", "Zn", "Zn", "O", "O", "Zn", "O", "O", "O", "Zn", "O", "Zn", "Zn", "O", "Zn", "Zn", "O", "Zn", "Zn", "O", "O", "O", "O", "Ti", "O", "Ti", "O", "O", "O", "Ti", "Ti", "O", "Os", "Os", "Ti", "Ti", "Ti", "Ti", "Os", "Os", "Os", "Os", "Ti", "Ti", "Ti", "Ti", "Os", "Os", "Os", "Os", "Ti", "Ti", "Ti", "Ti", "Os", "Os", "Os", "Os", "Ti", "Ti", "Ti", "Ti", "Os", "Os", "Os", "Os", "Ti", "Ti", "Ti", "Ti"], "cartesian_positions_angstrom": [[-5.878, 2.436, -15.027], [-2.574, 5.222, -15.008], [-1.79, 1.054, -14.96], [-5.048, -1.769, -14.911], [-1.763, 7.6, -14.165], [-5.081, 4.802, -14.012], [-4.292, 0.536, -13.961], [-0.954, 3.389, -13.859], [-3.59, 2.902, -13.422], [-2.464, -1.404, -13.299], [-6.712, 0.142, -13.068], [-5.807, -4.094, -13.019], [-2.027, 1.149, -12.24], [-5.698, 2.502, -12.217], [-2.729, 5.11, -12.242], [-4.852, -1.716, -12.038], [-2.034, 3.149, -12.122], [-3.607, -0.107, -12.244], [-1.76, 7.608, -11.692], [-6.325, -3.94, -10.434], [-3.147, 5.376, -10.405], [-7.193, -0.663, -10.352], [-5.119, 2.64, -10.378], [-2.181, -1.207, -10.074], [-3.921, -1.874, -10.35], [-2.105, 0.744, -10.327], [-5.019, 4.604, -10.149], [-3.592, 1.757, -9.782], [-6.95, 1.897, -9.743], [-1.69, -1.034, -8.241], [-6.412, -3.778, -8.42], [-1.428, 4.649, -8.376], [-4.86, 4.635, -8.158], [-3.234, 1.911, -7.926], [-4.837, -0.868, -7.944], [-6.527, 1.879, -7.899], [-3.115, 5.426, -7.641], [-4.841, -2.744, -7.608], [-1.489, 2.822, -7.63], [-0.102, 0.07, -7.51], [-3.259, -0.009, -7.376], [-6.447, -0.037, -7.405], [-4.901, 2.855, -7.367], [-4.855, -2.826, -5.582], [-6.494, 0.003, -5.445], [-3.196, -0.01, -5.44], [-4.848, 2.813, -5.429], [-0.039, 0.018, -5.565], [-1.575, 2.809, -5.63], [-3.206, 5.578, -5.65], [-6.463, -3.725, -4.901], [-1.627, 4.645, -4.897], [-4.857, -0.958, -4.912], [-6.503, 1.886, -4.898], [-1.594, -0.999, -4.896], [-3.186, 1.888, -4.905], [-4.846, 4.713, -4.91], [-6.478, -3.74, -2.929], [-1.619, 4.675, -2.929], [-4.858, -0.935, -2.929], [-6.478, 1.87, -2.929], [-1.619, -0.935, -2.929], [-3.239, 1.87, -2.929], [-4.858, 4.675, -2.929], [-4.858, -2.805, -2.296], [-6.478, 0.0, -2.296], [-3.239, 0.0, -2.296], [-4.858, 2.805, -2.296], [0.0, 0.0, -2.296], [-1.619, 2.805, -2.296], [-3.239, 5.61, -2.296], [-4.858, -2.805, -0.316], [-6.478, 0.0, -0.316], [-3.239, 0.0, -0.316], [-4.858, 2.805, -0.316], [0.0, 0.0, -0.316], [-1.619, 2.805, -0.316], [-3.239, 5.61, -0.316], [-6.478, -3.74, 0.316], [-1.619, 4.675, 0.316], [-4.858, -0.935, 0.316], [-6.478, 1.87, 0.316], [-1.619, -0.935, 0.316], [-3.239, 1.87, 0.316], [-4.858, 4.675, 0.316], [-6.478, -3.74, 2.296], [-1.619, 4.675, 2.296], [-4.858, -0.935, 2.296], [-6.478, 1.87, 2.296], [-1.619, -0.935, 2.296], [-3.239, 1.87, 2.296], [-4.858, 4.675, 2.296], [-4.858, -2.805, 2.929], [-6.478, 0.0, 2.929], [-3.239, 0.0, 2.929], [-4.858, 2.805, 2.929], [0.0, 0.0, 2.929], [-1.619, 2.805, 2.929], [-3.239, 5.61, 2.929], [-4.821, -2.811, 4.924], [-6.46, -0.026, 4.926], [-3.236, -0.007, 4.914], [-4.833, 2.818, 4.93], [-0.004, -0.013, 4.958], [-1.623, 2.796, 4.926], [-3.243, 5.605, 4.939], [-6.455, -3.712, 5.488], [-1.62, 4.67, 5.537], [-4.832, -0.949, 5.57], [-6.438, 1.85, 5.482], [-1.653, -0.95, 5.55], [-3.235, 1.844, 5.561], [-4.847, 4.669, 5.613], [-3.251, -0.028, 8.356], [0.029, -0.001, 7.795], [-3.18, 5.616, 8.193], [-6.438, 1.868, 7.507], [-6.421, -3.73, 7.513], [-4.831, 4.671, 7.65], [-1.61, 4.651, 7.538], [-4.819, 2.76, 8.173], [-4.859, -2.786, 8.246], [-1.614, 2.75, 8.09], [-3.239, 1.787, 7.558], [-4.798, -0.957, 7.563], [-6.436, -0.018, 8.096], [-1.627, -0.928, 7.612], [-6.454, 0.032, 10.035], [-4.773, 2.787, 10.199], [-4.812, 4.675, 10.511], [-4.84, -2.805, 10.278], [-3.15, 1.879, 10.868], [-1.504, 4.585, 10.605], [-1.576, 2.659, 10.043], [-5.041, -0.958, 11.11], [-1.6, -0.934, 10.966], [-3.14, 5.636, 10.272], [-6.236, 1.729, 10.969], [-6.466, -3.614, 11.066], [-3.237, -0.066, 10.406], [-7.935, 2.762, 11.278], [-5.312, 0.707, 12.464], [-6.827, -1.826, 12.105], [-3.678, 0.409, 13.373], [-5.905, 3.581, 13.292], [-1.487, 8.189, 13.279], [-3.946, -1.562, 13.273], [-2.776, 2.109, 12.892], [-2.938, 4.883, 13.352], [-1.556, 3.462, 13.417], [-4.804, 5.125, 13.584], [-1.72, -0.191, 13.31], [-6.411, 0.562, 14.336], [-5.743, -3.793, 14.532], [-4.829, -1.493, 15.107], [-1.623, 1.094, 15.108], [-5.573, 2.678, 15.124], [-2.384, 5.596, 15.138], [-0.828, 3.663, 16.019], [-4.836, 5.066, 16.111], [-3.987, 0.786, 16.054], [-1.563, 7.851, 16.143], [-6.427, 0.37, 16.987], [-3.183, 3.164, 16.862], [-5.642, -3.84, 17.022], [-2.387, -1.051, 16.951], [-5.603, 2.702, 17.895], [-2.387, 5.511, 17.884], [-4.821, -1.504, 17.903], [-1.587, 1.302, 17.887], [-0.774, 3.643, 18.77], [-3.994, 0.844, 18.796], [-1.572, 7.847, 18.797], [-4.801, 5.03, 18.803], [-6.43, 0.371, 19.691], [-3.188, 3.174, 19.688], [-5.622, -3.837, 19.704], [-2.382, -1.033, 19.695], [-1.576, 1.314, 20.605], [-4.812, -1.496, 20.6], [-2.382, 5.509, 20.606], [-5.614, 2.703, 20.609], [-0.764, 3.636, 21.503], [-3.986, 0.833, 21.519], [-1.582, 7.862, 21.501], [-4.814, 5.052, 21.482], [-2.388, -1.002, 22.426], [-5.629, -3.83, 22.407], [-3.188, 3.151, 22.437], [-6.423, 0.372, 22.384]]}}], "notes_on_the_results": {"notes": ["in cell 1 one or more of the contact's atoms have at least four O neighbours, as in their oxide, which the mixed layer's thickness can miss; the barrier is that of this reacted interface", "in cell 1 the two interfaces together hold much more O than the semiconductor's formula gives, as the search could add and remove atoms; a real contact with less O to draw on could have another barrier", "at electron barriers under 0.37 eV the Fermi level is inside r²SCAN's own conduction band, whose electrons may hold the barrier up", "in its cell the two crystals have mixed, so the interface isn't abrupt: the barrier there is that of the mixed layer found, and not of the contact's own crystal and face, and the interface energy includes the heat of that reaction, as far as this thin cell and short search let it go", "the search could add or remove atoms at the chemical potentials given, as if from a reservoir, and the interface energy includes what that gained; had the two crystals been their only source, with pure elements left over, the same cells would give 1.74 J/m², or less if those elements reacted in turn"]}, "run_times": ["structure search with the learned potential PET-MAD (190 atoms): 849 s on 16 vCPUs (AMD EPYC).", "r²SCAN relaxation in our DFT code (190 atoms): 536 s on 16 vCPUs (Intel Xeon).", "r²SCAN single point in our DFT code (190 atoms): 1,298 s on 16 vCPUs (AMD EPYC)."]}